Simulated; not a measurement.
{"material": "amorphous SiO₂/largely crystalline HfO₂ with an oxide layer of 50% Ca and 50% Mg", "family": "dipole layers between amorphous silica and largely crystalline hafnia", "design": {"dopant": "Mg", "codopant": "Ca", "share": 50}, "added_cations_1e14_per_cm2": {"Ca": 3.63, "Mg": 3.63}, "method": "Learned potentials made this structure. NEP89 quenched the two films, and PET-MAD relaxed them, and then, with every mass set to 25 u, melted the middle of the stack at 5000 K, held it at 3200 K for 4.5 ps, cooled it to 1400 K in 9 ps and then to 100 K, and relaxed it. r²SCAN at 500 eV (PAW, Γ point, dipole correction) then relaxed it for up to 12 steps, towards 0.12 eV/Å. Atoms tagged 0 stayed where the potentials put them, and those tagged 2 moved as one body. The undoped stacks' and crystalline oxides' values were calculated beforehand in the DFT code, with the same PAW files. A threshold shift is the vacuum step of a blank, which is the same stack with a layer of HfO₂, less this stack's.", "check_against_measurements": "This method missed its check: for six elements, differences between mean shifts were 0.32 V off, where 0.25 was allowed and predicting no change gives 0.44. That supports a large change's direction, and not its size. The other quantities are unchecked. No measured shift was compared for Ca.", "limits": "There is no silicon channel, gate metal or fixed charge, and the layer was put at the interface by hand. The potentials have no explicit long-range electrostatics. PET-MAD's energies favour large dipoles more than r²SCAN's do, so it probably exaggerates differences between layers. The slab's free faces can set its gap. The melt's height is fixed by an assumed volume for each oxide, which the added thickness mostly repeats.", "note": "This is one small glass. Its step scatters from glass to glass by 0.6 to 1.2 V, depending on the layer, so only the mean of many is a prediction. A state's shares are as the DFT code divides it among the atoms, and another division would give other shares.", "zero_of_the_shifts": "The blank only adds HfO₂ to HfO₂, which should shift nothing, yet its vacuum step lies 0.26 ± 0.05 V from that of the stack with no layer, for an unknown cause. So the zero of these shifts is unsure by about that much, and those from the blank were mostly more negative than the measured ones.", "threshold_shift_of_all_cells_V": {"mean": -0.598, "standard_error": 0.076, "cells": 128, "mean_from_the_stack_with_no_layer": -0.333}, "r2SCAN": {"vacuum_step_hafnia_less_silica_eV": -1.113, "slab_gap_eV": 4.051, "highest_filled_state_shares": {"O": 0.96, "Si": 0.0, "Hf": 0.04, "Ca": 0.0, "Mg": 0.0}, "lowest_empty_state_shares": {"O": 0.45, "Si": 0.0, "Hf": 0.53, "Ca": 0.01, "Mg": 0.01}, "threshold_shift_V": 0.022, "largest_force_left_eV_per_angstrom": 0.117, "dopants": {"Ca": {"effective_coordination_number": 4.98, "oxygen_bond_angstrom": 2.369, "share_of_its_oxygens_on_Si": 0.59, "share_of_its_oxygens_on_Hf": 0.59}, "Mg": {"effective_coordination_number": 3.86, "oxygen_bond_angstrom": 2.012, "share_of_its_oxygens_on_Si": 0.75, "share_of_its_oxygens_on_Hf": 0.25}}, "Si_O_Si_bridges": 40, "oxygens_on_one_Si": 16, "O_O_bonds": 0}, "structure_from_the_learned_potentials": {"cell_angstrom": [10.5, 10.5, 28.0], "elements": "O O O Si O O Si Si O O O O O O Si O O Si Si O O O Si O O Si Si Si Si O O O Si Si O O O O O O O O O Si O Si O O O O O O Si Si Si O Si O Si O Si O O Si O Si Si O O O O O O O Hf Hf O O O Hf O O O Hf O Hf Hf O O O O Hf O Hf O O Hf O Hf O Hf O O Hf O Hf O O O O O O Hf O O O O Hf Hf Hf O O O O O Hf O Hf O O O Hf Hf Hf O O Hf O Hf O O O O O O O Ca O Mg O O Mg O O Ca Ca Mg Ca Mg O", "tags": "0101010001001100011110011111000000101000011100110011001110000000111100112121111221111222211111112111122221221222211122112221111212112112212211211111111111111111", "positions_angstrom": [[1.491, 1.993, 8.67], [2.722, 4.076, 10.338], [9.067, 2.102, 5.164], [6.371, 9.469, 10.48], [9.126, 8.83, 7.322], [5.864, 0.522, 14.443], [10.117, 4.784, 8.046], [3.852, 3.66, 6.333], [1.049, 8.034, 7.389], [9.725, 8.962, 12.05], [8.272, 7.332, 5.322], [5.706, 0.946, 7.891], [7.165, 2.089, 9.669], [0.303, 10.174, 8.79], [5.2, 6.271, 6.948], [8.322, 10.027, 5.127], [3.523, 3.583, 7.893], [0.533, 1.046, 9.603], [1.018, 6.643, 13.514], [10.468, 4.021, 12.02], [3.693, 1.623, 14.838], [2.605, 4.09, 5.421], [10.39, 8.672, 8.324], [1.086, 0.721, 11.083], [10.065, 4.852, 9.623], [8.34, 2.299, 10.75], [2.109, 2.096, 14.833], [9.415, 4.819, 11.112], [1.323, 4.971, 5.796], [8.034, 4.657, 5.518], [4.728, 7.453, 5.942], [4.507, 6.543, 8.395], [7.152, 0.854, 8.642], [3.943, 8.838, 6.238], [3.174, 7.624, 10.304], [4.949, 4.838, 6.243], [8.837, 6.331, 11.448], [9.481, 3.463, 7.342], [6.614, 1.457, 5.445], [8.233, 0.871, 7.423], [0.058, 4.29, 5.056], [7.553, 10.035, 9.511], [3.646, 9.564, 14.75], [4.074, 7.998, 9.049], [1.112, 4.947, 7.424], [1.286, 8.006, 5.776], [1.232, 0.825, 15.391], [3.663, 1.643, 9.947], [4.82, 10.1, 5.811], [6.773, 6.34, 7.209], [9.711, 1.978, 9.92], [10.171, 7.81, 9.671], [9.26, 3.594, 5.725], [5.319, 1.043, 6.301], [2.825, 2.864, 9.213], [3.712, 0.302, 12.461], [4.457, 1.347, 11.335], [9.29, 6.03, 7.407], [9.034, 8.709, 5.697], [0.013, 8.662, 5.048], [8.076, 6.075, 6.325], [2.578, 8.879, 5.388], [1.52, 6.485, 5.299], [8.101, 0.973, 5.8], [1.648, 2.456, 13.336], [4.312, 0.337, 14.015], [9.893, 7.599, 11.275], [0.757, 6.831, 11.867], [3.565, 8.89, 7.817], [4.25, 2.17, 5.905], [5.474, 8.611, 9.494], [3.796, 0.408, 17.62], [6.953, 5.477, 22.246], [3.511, 6.012, 16.589], [4.241, 5.714, 22.346], [6.464, 8.698, 18.261], [5.149, 4.174, 15.076], [0.488, 1.907, 20.19], [5.781, 9.338, 16.499], [4.357, 1.811, 22.385], [8.265, 0.362, 22.388], [2.608, 8.383, 16.669], [5.193, 4.443, 18.139], [9.925, 9.068, 18.107], [3.512, 9.85, 20.282], [7.022, 7.404, 21.559], [1.458, 3.67, 20.776], [5.319, 7.427, 22.778], [0.038, 3.594, 22.365], [4.808, 7.247, 14.003], [10.362, 8.802, 16.202], [4.537, 7.697, 15.869], [7.622, 8.224, 14.308], [3.076, 9.114, 18.475], [1.274, 10.055, 18.795], [5.519, 5.704, 11.758], [9.615, 9.185, 22.181], [7.62, 4.036, 19.207], [3.648, 5.624, 18.554], [9.476, 0.613, 17.726], [8.377, 2.177, 18.212], [8.081, 8.162, 22.952], [8.368, 6.287, 20.414], [9.231, 5.214, 21.939], [5.748, 2.061, 20.952], [6.43, 6.977, 12.978], [2.771, 2.221, 21.303], [4.951, 5.501, 20.531], [4.697, 7.761, 18.3], [2.386, 5.127, 21.782], [3.035, 0.103, 22.545], [8.54, 9.118, 20.47], [6.443, 3.983, 20.797], [2.519, 7.206, 19.403], [10.331, 7.143, 18.628], [2.345, 4.183, 19.028], [10.314, 6.874, 22.425], [4.23, 9.041, 22.015], [8.481, 6.88, 15.422], [5.473, 0.803, 16.681], [4.688, 3.762, 22.86], [5.549, 0.122, 22.505], [8.076, 3.401, 21.844], [7.445, 5.628, 14.146], [2.036, 3.281, 15.899], [9.258, 5.421, 18.666], [2.143, 5.472, 13.626], [9.442, 1.906, 21.722], [8.177, 8.172, 17.524], [0.263, 0.456, 22.332], [9.889, 3.49, 18.098], [6.303, 4.646, 16.561], [6.885, 0.221, 20.879], [1.556, 9.333, 15.348], [6.227, 6.695, 16.417], [2.934, 7.454, 22.241], [1.744, 0.325, 20.812], [6.824, 8.638, 11.758], [1.35, 6.932, 21.034], [5.855, 8.875, 20.612], [8.29, 1.5, 20.095], [0.081, 5.172, 20.363], [0.892, 8.901, 21.148], [6.51, 0.19, 18.58], [8.559, 1.561, 12.174], [8.078, 3.882, 11.112], [1.112, 2.053, 17.696], [5.677, 0.331, 10.984], [0.077, 1.978, 12.267], [6.82, 2.402, 16.873], [8.362, 5.353, 16.847], [4.035, 5.654, 10.504], [1.62, 8.167, 13.757], [4.826, 2.654, 12.104], [1.97, 9.153, 11.657], [7.946, 10.056, 13.183], [3.221, 4.712, 15.193], [6.278, 3.855, 13.084], [1.916, 4.09, 12.218], [10.217, 6.477, 14.447]]}, "structure_after_r2SCAN": {"cell_angstrom": [10.5, 10.5, 28.0], "elements": "O O O Si O O Si Si O O O O O O Si O O Si Si O O O Si O O Si Si Si Si O O O Si Si O O O O O O O O O Si O Si O O O O O O Si Si Si O Si O Si O Si O O Si O Si Si O O O O O O O Hf Hf O O O Hf O O O Hf O Hf Hf O O O O Hf O Hf O O Hf O Hf O Hf O O Hf O Hf O O O O O O Hf O O O O Hf Hf Hf O O O O O Hf O Hf O O O Hf Hf Hf O O Hf O Hf O O O O O O O Ca O Mg O O Mg O O Ca Ca Mg Ca Mg O", "tags": "0101010001001100011110011111000000101000011100110011001110000000111100112121111221111222211111112111122221221222211122112221111212112112212211211111111111111111", "positions_angstrom": [[1.491, 1.993, 8.67], [2.73, 4.072, 10.308], [9.067, 2.102, 5.164], [6.395, 9.462, 10.432], [9.126, 8.83, 7.322], [5.969, 0.536, 14.262], [10.117, 4.784, 8.046], [3.852, 3.66, 6.333], [1.049, 8.034, 7.389], [9.779, 8.963, 12.016], [8.272, 7.332, 5.322], [5.706, 0.946, 7.891], [7.172, 2.092, 9.665], [0.327, 10.161, 8.799], [5.2, 6.271, 6.948], [8.322, 10.027, 5.127], [3.523, 3.583, 7.893], [0.531, 1.05, 9.594], [1.1, 6.664, 13.427], [10.486, 4.029, 12.011], [3.821, 1.639, 14.738], [2.605, 4.09, 5.421], [10.39, 8.672, 8.324], [1.084, 0.749, 11.073], [10.086, 4.853, 9.62], [8.367, 2.306, 10.722], [2.24, 2.119, 14.727], [9.434, 4.829, 11.106], [1.323, 4.971, 5.796], [8.034, 4.657, 5.518], [4.728, 7.453, 5.942], [4.507, 6.543, 8.395], [7.152, 0.854, 8.642], [3.943, 8.838, 6.238], [3.206, 7.636, 10.305], [4.949, 4.838, 6.243], [8.854, 6.338, 11.441], [9.481, 3.463, 7.342], [6.614, 1.457, 5.445], [8.233, 0.871, 7.423], [0.058, 4.29, 5.056], [7.586, 10.033, 9.486], [3.772, 9.576, 14.64], [4.092, 8.001, 9.041], [1.112, 4.947, 7.424], [1.286, 8.006, 5.776], [1.362, 0.845, 15.266], [3.675, 1.633, 9.882], [4.82, 10.1, 5.811], [6.773, 6.34, 7.209], [9.706, 1.977, 9.858], [10.154, 7.788, 9.642], [9.26, 3.594, 5.725], [5.319, 1.043, 6.301], [2.823, 2.86, 9.195], [3.731, 0.317, 12.373], [4.48, 1.355, 11.259], [9.29, 6.03, 7.407], [9.034, 8.709, 5.697], [0.013, 8.662, 5.048], [8.076, 6.075, 6.325], [2.578, 8.879, 5.388], [1.52, 6.485, 5.299], [8.101, 0.973, 5.8], [1.757, 2.483, 13.243], [4.405, 0.353, 13.892], [9.92, 7.594, 11.249], [0.795, 6.826, 11.789], [3.565, 8.89, 7.817], [4.25, 2.17, 5.905], [5.512, 8.6, 9.441], [3.921, 0.426, 17.456], [7.072, 5.559, 22.083], [3.637, 6.056, 16.461], [4.36, 5.796, 22.183], [6.582, 8.772, 18.117], [5.244, 4.172, 14.968], [0.611, 1.983, 20.023], [5.938, 9.392, 16.343], [4.476, 1.893, 22.222], [8.384, 0.444, 22.225], [2.719, 8.4, 16.538], [5.297, 4.463, 18.014], [10.025, 9.127, 17.963], [3.633, 9.924, 20.116], [7.141, 7.486, 21.396], [1.578, 3.752, 20.613], [5.438, 7.509, 22.616], [0.158, 3.676, 22.202], [4.888, 7.215, 13.898], [10.468, 8.849, 16.065], [4.668, 7.743, 15.749], [7.675, 8.221, 14.203], [3.165, 9.152, 18.338], [1.378, 10.114, 18.63], [5.604, 5.671, 11.666], [9.734, 9.266, 22.018], [7.733, 4.107, 19.044], [3.775, 5.676, 18.414], [9.583, 0.68, 17.551], [8.495, 2.243, 18.051], [8.2, 8.244, 22.789], [8.487, 6.369, 20.252], [9.35, 5.296, 21.776], [5.867, 2.142, 20.789], [6.507, 6.95, 12.88], [2.89, 2.302, 21.14], [5.07, 5.583, 20.368], [4.82, 7.835, 18.122], [2.506, 5.208, 21.62], [3.154, 0.185, 22.382], [8.659, 9.199, 20.307], [6.562, 4.064, 20.634], [2.651, 7.267, 19.252], [10.471, 7.212, 18.488], [2.453, 4.255, 18.864], [10.433, 6.956, 22.262], [4.349, 9.122, 21.852], [8.543, 6.897, 15.317], [5.583, 0.846, 16.526], [4.807, 3.843, 22.697], [5.668, 0.203, 22.342], [8.195, 3.483, 21.681], [7.54, 5.617, 14.042], [2.172, 3.31, 15.782], [9.382, 5.485, 18.513], [2.233, 5.504, 13.522], [9.561, 1.988, 21.559], [8.288, 8.202, 17.388], [0.382, 0.538, 22.17], [10.01, 3.546, 17.951], [6.412, 4.657, 16.438], [7.004, 0.303, 20.716], [1.67, 9.351, 15.23], [6.354, 6.72, 16.277], [3.053, 7.536, 22.078], [1.863, 0.406, 20.649], [6.863, 8.635, 11.698], [1.47, 7.013, 20.871], [5.974, 8.957, 20.449], [8.415, 1.577, 19.933], [0.191, 5.238, 20.198], [1.012, 8.982, 20.985], [6.637, 0.268, 18.422], [8.601, 1.582, 12.149], [8.104, 3.887, 11.082], [1.214, 2.114, 17.555], [5.688, 0.324, 10.909], [0.115, 2.003, 12.285], [6.952, 2.456, 16.688], [8.47, 5.366, 16.713], [4.077, 5.64, 10.463], [1.712, 8.182, 13.649], [4.855, 2.663, 12.018], [1.973, 9.178, 11.572], [7.976, 10.068, 13.128], [3.342, 4.756, 15.074], [6.346, 3.834, 12.99], [1.94, 4.112, 12.156], [10.306, 6.493, 14.353]]}, "run_times": ["melt and quench of 2 cells with the learned potential PET-MAD, 64 runs (160 atoms): 2,110 to 10,808 s each on 4 vCPUs (AMD EPYC, Intel Xeon).", "r²SCAN relaxation, 128 runs (160 atoms): 82 to 822 s each on 16 vCPUs (AMD EPYC, Intel Xeon).", "HSE06 single point, 4 runs (160 atoms): 378 to 899 s each on 16 vCPUs (AMD EPYC, Intel Xeon)."]}